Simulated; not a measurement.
{"series": "Ions by the loss of F from WF2Clₙ, in the gas", "what_changes": "the number of Cl ligands, n", "about": "These values are gathered from the members' own records, and the series may have further members that aren't given here. A pair of members is compared in the methods that have both. The methods disagree on it if two put it in opposite orders, each by more than any stated margin, and it's otherwise too close to tell if one is within that margin. Signs are counted likewise. A percentage is null where the mean size is within the margin. Agreement between methods doesn't show that they're right.", "quantities": [{"quantity": "the threshold at 0 K of dissociative attachment, with the electron on what is lost, in eV", "methods_and_checks": ["A threshold is the least energy that an electron has to bring for the parts at rest, with no barrier or resonance calculated, and a negative one means that the step gives out energy. Single points in PySCF, in a triple-zeta basis with diffuse functions (quadruple zeta for CCSD(T)), on ωB97X-D3(BJ) structures, with a shared spin–orbit shift and, unless the value is vertical, zero-point energy. A member may never have been made. Each ion has the lowest form that any start reached. Other isomers weren't searched for, and may lie lower. Thresholds of attachment aren't checked against measurements."], "members": [{"member": "e⁻ + WF2 → WF + F⁻", "note": "The methods disagree on the spin of WF2: the singlet is lower in r²SCAN-D4, by up to 0.13 eV. The relaxed WF2 is taken as the triplet in every method. The methods disagree on the spin of WF2: the quintet is lower in r²SCAN-D4, by up to 0.09 eV. The relaxed WF2 is taken as the triplet in every method.", "ωB97M-V": 3.27, "PBE0-D3(BJ)": 2.8, "r²SCAN-D4": 2.74, "B2GP-PLYP-D3(BJ)": 3.19, "CCSD(T)": 3.05}, {"member": "e⁻ + WF2Cl → WFCl + F⁻", "note": "The methods disagree on the spin of WFCl: the quintet is lower in PBE0-D3(BJ) and r²SCAN-D4, by up to 0.44 eV. The relaxed WFCl is taken as the triplet in every method. The methods disagree on the spin of WFCl: the singlet is lower in r²SCAN-D4, by up to 0.13 eV. The relaxed WFCl is taken as the triplet in every method.", "ωB97M-V": 2.03, "PBE0-D3(BJ)": 2.45, "r²SCAN-D4": 2.71, "B2GP-PLYP-D3(BJ)": 2.11, "CCSD(T)": 2.12}, {"member": "e⁻ + WF2Cl2 → WFCl2 + F⁻", "ωB97M-V": 1.69, "PBE0-D3(BJ)": 1.7, "r²SCAN-D4": 1.88, "B2GP-PLYP-D3(BJ)": 1.68, "CCSD(T)": 1.59}, {"member": "e⁻ + WF2Cl3 → WFCl3 + F⁻", "ωB97M-V": 1.18, "PBE0-D3(BJ)": 1.28, "r²SCAN-D4": 1.52, "B2GP-PLYP-D3(BJ)": 1.26, "CCSD(T)": 1.22}, {"member": "e⁻ + WF2Cl4 → WFCl4 + F⁻", "ωB97M-V": 0.42, "PBE0-D3(BJ)": 0.64, "r²SCAN-D4": 1.02, "B2GP-PLYP-D3(BJ)": 0.65, "CCSD(T)": 0.55}], "agreement": {"margin": 0.05, "all methods": {"on_each_member's_sign": {"agree": 5, "disagree": 0}, "on_each_pair's_order": {"agree": 9, "disagree": 0, "too_close_to_tell": 1}}, "PBE0-D3(BJ) against ωB97M-V": {"on_each_member's_sign": {"agree": 5, "disagree": 0}, "on_each_pair's_order": {"agree": 10, "disagree": 0}, "mean_difference": 0.056, "mean_absolute_difference_as_percent_of_the_mean_size": 14.2, "mean_absolute_difference_in_changes_between_members_as_percent_of_their_mean_size": 30.4}, "r²SCAN-D4 against ωB97M-V": {"on_each_member's_sign": {"agree": 5, "disagree": 0}, "on_each_pair's_order": {"agree": 9, "disagree": 0, "too_close_to_tell": 1}, "mean_difference": 0.256, "mean_absolute_difference_as_percent_of_the_mean_size": 27.2, "mean_absolute_difference_in_changes_between_members_as_percent_of_their_mean_size": 43.2}, "B2GP-PLYP-D3(BJ) against ωB97M-V": {"on_each_member's_sign": {"agree": 5, "disagree": 0}, "on_each_pair's_order": {"agree": 10, "disagree": 0}, "mean_difference": 0.06, "mean_absolute_difference_as_percent_of_the_mean_size": 5.6, "mean_absolute_difference_in_changes_between_members_as_percent_of_their_mean_size": 10.8}, "CCSD(T) against ωB97M-V": {"on_each_member's_sign": {"agree": 5, "disagree": 0}, "on_each_pair's_order": {"agree": 10, "disagree": 0}, "mean_difference": -0.012, "mean_absolute_difference_as_percent_of_the_mean_size": 6.8, "mean_absolute_difference_in_changes_between_members_as_percent_of_their_mean_size": 13.6}}}, {"quantity": "the threshold at 0 K of dissociative ionisation, in eV", "methods_and_checks": ["A threshold is the least energy that an electron has to bring for the parts at rest, with no barrier or resonance calculated, and a negative one means that the step gives out energy. Single points in PySCF, in a triple-zeta basis with diffuse functions (quadruple zeta for CCSD(T)), on ωB97X-D3(BJ) structures, with a shared spin–orbit shift and, unless the value is vertical, zero-point energy. A member may never have been made. Each ion has the lowest form that any start reached. Other isomers weren't searched for, and may lie lower. The check that follows covers only the members that are marked as within it. On 16 measured thresholds of dissociative ionisation (of halomethanes, three hydrides and three carbonyls), ωB97M-V is off by a mean of 0.25 eV (2.1%), which passes the limit of 3% that was set beforehand, as do its trends."], "members": [{"member": "e⁻ + WF2 → WF⁺ + F + 2 e⁻", "note": "The methods disagree on the spin of WF2: the singlet is lower in r²SCAN-D4, by up to 0.13 eV. The relaxed WF2 is taken as the triplet in every method. The methods disagree on the spin of WF2: the quintet is lower in r²SCAN-D4, by up to 0.09 eV. The relaxed WF2 is taken as the triplet in every method.", "ωB97M-V": 14.58, "PBE0-D3(BJ)": 14.1, "r²SCAN-D4": 14.12, "B2GP-PLYP-D3(BJ)": 14.47, "CCSD(T)": 14.39}, {"member": "e⁻ + WF2Cl → WFCl⁺ + F + 2 e⁻", "ωB97M-V": 13.84, "PBE0-D3(BJ)": 13.72, "r²SCAN-D4": 13.81, "B2GP-PLYP-D3(BJ)": 13.75, "CCSD(T)": 13.73}, {"member": "e⁻ + WF2Cl2 → WFCl2⁺ + F + 2 e⁻", "note": "The singlet of WFCl2⁺ lies too close to its triplet to be sure of its spin.", "ωB97M-V": 13.37, "PBE0-D3(BJ)": 13.2, "r²SCAN-D4": 13.29, "B2GP-PLYP-D3(BJ)": 13.24, "CCSD(T)": 13.26}, {"member": "e⁻ + WF2Cl3 → WFCl3⁺ + F + 2 e⁻", "ωB97M-V": 12.83, "PBE0-D3(BJ)": 12.67, "r²SCAN-D4": 12.81, "B2GP-PLYP-D3(BJ)": 12.69, "CCSD(T)": 12.78}, {"member": "e⁻ + WF2Cl4 → WFCl4⁺ + F + 2 e⁻", "ωB97M-V": 12.59, "PBE0-D3(BJ)": 12.47, "r²SCAN-D4": 12.67, "B2GP-PLYP-D3(BJ)": 12.47, "CCSD(T)": 12.55}], "agreement": {"margin": 0.05, "all methods": {"on_each_member's_sign": {"agree": 5, "disagree": 0}, "on_each_pair's_order": {"agree": 10, "disagree": 0}}, "PBE0-D3(BJ) against ωB97M-V": {"on_each_member's_sign": {"agree": 5, "disagree": 0}, "on_each_pair's_order": {"agree": 10, "disagree": 0}, "mean_difference": -0.21, "mean_absolute_difference_as_percent_of_the_mean_size": 1.6, "mean_absolute_difference_in_changes_between_members_as_percent_of_their_mean_size": 15.4}, "r²SCAN-D4 against ωB97M-V": {"on_each_member's_sign": {"agree": 5, "disagree": 0}, "on_each_pair's_order": {"agree": 10, "disagree": 0}, "mean_difference": -0.102, "mean_absolute_difference_as_percent_of_the_mean_size": 1.0, "mean_absolute_difference_in_changes_between_members_as_percent_of_their_mean_size": 22.8}, "B2GP-PLYP-D3(BJ) against ωB97M-V": {"on_each_member's_sign": {"agree": 5, "disagree": 0}, "on_each_pair's_order": {"agree": 10, "disagree": 0}, "mean_difference": -0.118, "mean_absolute_difference_as_percent_of_the_mean_size": 0.9, "mean_absolute_difference_in_changes_between_members_as_percent_of_their_mean_size": 2.4}, "CCSD(T) against ωB97M-V": {"on_each_member's_sign": {"agree": 5, "disagree": 0}, "on_each_pair's_order": {"agree": 10, "disagree": 0}, "mean_difference": -0.1, "mean_absolute_difference_as_percent_of_the_mean_size": 0.7, "mean_absolute_difference_in_changes_between_members_as_percent_of_their_mean_size": 7.2}}}, {"quantity": "the threshold at 0 K of dissociative attachment, with the electron on what remains, in eV", "methods_and_checks": ["A threshold is the least energy that an electron has to bring for the parts at rest, with no barrier or resonance calculated, and a negative one means that the step gives out energy. Single points in PySCF, in a triple-zeta basis with diffuse functions (quadruple zeta for CCSD(T)), on ωB97X-D3(BJ) structures, with a shared spin–orbit shift and, unless the value is vertical, zero-point energy. A member may never have been made. Each ion has the lowest form that any start reached. Other isomers weren't searched for, and may lie lower. Thresholds of attachment aren't checked against measurements."], "members": [{"member": "e⁻ + WF2 → WF⁻ + F", "note": "The methods disagree on the spin of WF2: the singlet is lower in r²SCAN-D4, by up to 0.13 eV. The relaxed WF2 is taken as the triplet in every method. The methods disagree on the spin of WF2: the quintet is lower in r²SCAN-D4, by up to 0.09 eV. The relaxed WF2 is taken as the triplet in every method.", "ωB97M-V": 5.25, "PBE0-D3(BJ)": 4.98, "r²SCAN-D4": 5.05, "B2GP-PLYP-D3(BJ)": 5.3, "CCSD(T)": 5.05}, {"member": "e⁻ + WF2Cl → WFCl⁻ + F", "note": "The methods disagree on the spin of WFCl⁻: the sextet is lower in r²SCAN-D4, by up to 0.02 eV. The relaxed WFCl⁻ is taken as the quartet in every method.", "ωB97M-V": 3.82, "PBE0-D3(BJ)": 4.04, "r²SCAN-D4": 4.35, "B2GP-PLYP-D3(BJ)": 3.92, "CCSD(T)": 3.81}, {"member": "e⁻ + WF2Cl2 → WFCl2⁻ + F", "note": "The triplet of WFCl2⁻ lies too close to its quintet to be sure of its spin.", "ωB97M-V": 3.54, "PBE0-D3(BJ)": 3.46, "r²SCAN-D4": 3.74, "B2GP-PLYP-D3(BJ)": 3.61, "CCSD(T)": 3.42}, {"member": "e⁻ + WF2Cl3 → WFCl3⁻ + F", "ωB97M-V": 2.21, "PBE0-D3(BJ)": 2.31, "r²SCAN-D4": 2.72, "B2GP-PLYP-D3(BJ)": 2.44, "CCSD(T)": 2.23}, {"member": "e⁻ + WF2Cl4 → WFCl4⁻ + F", "note": "CCSD(T) is unsure, since its triples move it by 0.82 eV for this value.", "ωB97M-V": 0.37, "PBE0-D3(BJ)": 0.75, "r²SCAN-D4": 1.38, "B2GP-PLYP-D3(BJ)": 0.89, "CCSD(T)": 0.6}], "agreement": {"margin": 0.05, "all methods": {"on_each_member's_sign": {"agree": 5, "disagree": 0}, "on_each_pair's_order": {"agree": 10, "disagree": 0}}, "PBE0-D3(BJ) against ωB97M-V": {"on_each_member's_sign": {"agree": 5, "disagree": 0}, "on_each_pair's_order": {"agree": 10, "disagree": 0}, "mean_difference": 0.07, "mean_absolute_difference_as_percent_of_the_mean_size": 6.9, "mean_absolute_difference_in_changes_between_members_as_percent_of_their_mean_size": 14.1}, "r²SCAN-D4 against ωB97M-V": {"on_each_member's_sign": {"agree": 5, "disagree": 0}, "on_each_pair's_order": {"agree": 10, "disagree": 0}, "mean_difference": 0.41, "mean_absolute_difference_as_percent_of_the_mean_size": 16.1, "mean_absolute_difference_in_changes_between_members_as_percent_of_their_mean_size": 24.2}, "B2GP-PLYP-D3(BJ) against ωB97M-V": {"on_each_member's_sign": {"agree": 5, "disagree": 0}, "on_each_pair's_order": {"agree": 10, "disagree": 0}, "mean_difference": 0.194, "mean_absolute_difference_as_percent_of_the_mean_size": 6.4, "mean_absolute_difference_in_changes_between_members_as_percent_of_their_mean_size": 9.7}, "CCSD(T) against ωB97M-V": {"on_each_member's_sign": {"agree": 5, "disagree": 0}, "on_each_pair's_order": {"agree": 10, "disagree": 0}, "mean_difference": -0.016, "mean_absolute_difference_as_percent_of_the_mean_size": 3.8, "mean_absolute_difference_in_changes_between_members_as_percent_of_their_mean_size": 8.8}}}]}